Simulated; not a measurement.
{"formula": "Ag2MgGaS4", "space_group": "I-4", "property": "orbital make-up of the electronic states", "method": {"name": "r²SCAN, with Löwdin's projections of the states", "program": "our DFT code", "known_error": "In our tests on 61 crystals, our DFT code and VASP agreed within 0.05 eV on a centre and 1 point on a share nine times in ten, but another choice of orbitals often changes a share by 10 to 60% of itself, and typically moves a centre by 0.1 eV, or by 0.3 for an early metal's d and 0.7 for a metal's p."}, "notes": ["Our DFT code projects the states on free atoms' orbitals, made orthogonal by Löwdin's method, and our own script averages over energy, so counts and shares are approximate.", "A shell's centre is the mean energy of the middle 80% of its filled states, over all its element's atoms, and its marks are the means around their 10% and 90% points. Its count includes its share of the bonds, so a formally empty shell has one too.", "Energies are from the Fermi level, and states are counted down to −12 eV, or −17 for Ga 4s, Ga 4p and S 3p. A shell may have gaps between its marks, so its centre is a mean and needn't be a level. Weight in a distant band can pull a mark far out, and the centre too.", "Densities of states are of both spins, and are converged to about 5%, except beside narrow peaks and in dips. Those at the Fermi level are averaged over about 0.1 eV, so beside a steep edge they take in its tail.", "The rest of the states lies in shells that aren't named, such as most elements' outer s, or in no orbital, as between the atoms. Most metals' empty p shells aren't projected on, so their neighbours' counts and shares take in part of that weight."], "caution": "The crystal's structure or ground state is in some doubt; see the notes after the results.", "values": {"filled_shells": {"Ag 4d": {"electrons_per_atom": 9.7, "centre_eV": -3.16, "lower_mark_eV": -4.3, "upper_mark_eV": -1.1}, "Ga 4s": {"electrons_per_atom": 0.9, "centre_eV": -8.03, "lower_mark_eV": -13.3, "upper_mark_eV": -4.7}, "Ga 4p": {"electrons_per_atom": 1.7, "centre_eV": null, "lower_mark_eV": null, "upper_mark_eV": -1.7}, "S 3p": {"electrons_per_atom": 4.9, "centre_eV": -2.57, "lower_mark_eV": -4.8, "upper_mark_eV": -0.4}}, "states_at_the_fermi_level_per_eV_per_atom": 0.75, "mean_states_per_eV_per_atom_in_ranges_from_the_fermi_level": {"−1.5 to 0 eV": 0.8, "−0.3 to 0 eV": 0.8, "0 to 0.3 eV": 0.41, "0 to 1.5 eV": 0.085}, "shares_at_the_fermi_level_percent": {"S 3p": 70, "Ag 4d": 26, "Ga 4p": 1, "the rest": 3}, "states_at_the_fermi_level_per_eV_per_atom_of_its_element": {"Ag 4d": 0.78, "Ga 4s": 0.007, "Ga 4p": 0.033, "S 3p": 1.06}}, "structure": {"cell": {"a": 5.734, "c": 10.816}, "sites": [["Ag", "2a", 0, 0, 0], ["Ag", "2c", 0, 0.5, 0.25], ["Mg", "2b", 0, 0, 0.5], ["Ga", "2d", 0, 0.5, 0.75], ["S", "8g", 0.227, 0.2637, 0.6308]], "relaxed_in": "r²SCAN", "starting_structure": "a calculated one from the Alexandria database"}, "ground_state": {"method": "r²SCAN", "program": "our DFT code", "energy_above_hull_meV_per_atom": 89, "magnetic_order": "ferromagnetic", "kind_of_order_is_decided_in_this_method": false}, "notes_on_the_results": {"notes": ["Part of Ga 4p lies far down, among the s bands, which pull its lower mark down to −12.4 eV, and can pull its centre too, which comes out at −6.40 eV, so neither is given as a value.", "Within 1.5 eV of the Fermi level the density of states, per eV and atom and averaged over about 0.1 eV, is highest (0.93) at −0.70 eV. Within 1.5 eV of the Fermi level it is lowest (0.000) at +1.40 eV.", "The remaining notes are on the crystal's structure and ground state.", "The magnetic order is undecided, since the lowest states are too close to rank with confidence. DFT often gives a metal weak moments that the real one lacks, so this one's may not be real."]}, "run_times": {"this_property": ["Our DFT code, r²SCAN single point with density of states, 2 runs (8 atoms, 13×13×13 k-mesh for the density of states, spin-polarised): 64 s (7×7×7 k-mesh) and 2.0 min (11×11×11 k-mesh) on 16 vCPUs (AMD EPYC)."]}}